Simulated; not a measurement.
{"formula": "FeVO4", "space_group": "C2/m", "property": "effective masses", "method": {"name": "r²SCAN+U without spin–orbit coupling or phonons, as the bare bands' conductivity masses, averaged over each edge's carriers at 300 K", "program": "The DFT code and BoltzTraP2 26.3.1"}, "notes": ["A carrier's mass is the harmonic mean over directions.", "The distance to the next band is the least at one k-point, among the states within 0.1 eV of the edge.", "The masses are averaged over magnetic domains.", "The moments are held in their order, which a real crystal may have lost at 300 K. Another order, even of nearly the same energy, can halve or double a heavy mass.", "These masses can depend strongly on the U, and with the same U two codes differed by a quarter in one of our tests. Real carriers in such a crystal may hop as small polarons, which are left out.", "The remaining notes are on the crystal's structure and ground state.", "In our tests on oxides, the gap in r²SCAN with a U missed measured ones by 0.5 eV on average, and was about as often too wide as too narrow.", "r²SCAN+U can choose the wrong magnetic order, or give one to a crystal that really has none."], "caution": "Some of these results are doubtful; see the notes after them.", "structure": {"cell": {"a": 12.086, "b": 3.673, "c": 6.598, "beta": 107.2}, "sites": [["Fe", "4i", 0.2014, 0, 0.3041], ["V", "4i", 0.0994, 0, 0.7318], ["O", "4i", 0.0478, 0, 0.3492], ["O", "4i", 0.1364, 0, 0.9931], ["O", "4i", 0.2518, 0, 0.6487], ["O", "4i", 0.3729, 0, 0.3042]], "relaxed_in": "r²SCAN+U (U = 2.5 eV on Fe and 1 eV on V)", "starting_structure": "a calculated one from the Open Quantum Materials Database"}, "values": {"electron_mass_mₑ": 4.2, "electron_masses_by_direction_mₑ": {"along b": 2.4, "at 20° from [101]": 3.9, "at 14° from [10−1]": 21}, "electron_density_of_states_mass_mₑ": 7.1, "effective_density_of_conduction_states_at_300_K_per_cm3": 4.8e+20, "distance_to_the_next_conduction_band_of_its_spin_eV": 0.02, "hole_mass_mₑ": 3.0, "hole_masses_by_direction_mₑ": {"along b": 1.4, "at 2° from a": 3.8, "at 2° from the normal to the ab plane": 30}, "hole_density_of_states_mass_mₑ": 5.5, "effective_density_of_valence_states_at_300_K_per_cm3": 3.2e+20, "distance_to_the_next_valence_band_of_its_spin_eV": 0.07}, "ground_state": {"method": "r²SCAN+U", "program": "dft", "energy_above_hull_meV_per_atom": 28, "magnetic_order": "antiferromagnetic"}, "notes_on_the_results": {"notes": ["The magnetic cell is twice as large as the crystal's primitive cell. That folds the bands, so the next band can be the same one, brought from another wavevector.", "The remaining notes are on the crystal's structure and ground state.", "Another structure of this formula, a measured one (COD 1525160) in space group P-1, lies 28 meV per atom below the crystal."], "on_the_method": {"known_error": "We have no test on magnets or on bands as narrow as its electrons' and holes', whose masses depend strongly on the functional and the U, and whose real carriers often hop as small polarons."}}, "run_times": {"this_property": ["r²SCAN+U single point with band energies, 6 runs (24 atoms, 144 k-points, spin-polarised): from 37 s (bands at 2 k-points) to 3.2 min (bands at 320 k-points) on 16 vCPUs (Intel Xeon), summing to 11 min.", "BoltzTraP2, band interpolation and Boltzmann transport (24 atoms, 18 bands, 623 irreducible k-points): 16 s on 4 vCPUs (AMD EPYC).", "Together these used 2.8 vCPU-hours."]}}